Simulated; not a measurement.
{"material": "P4/mmm Sr₂Nb₅O₉(001) on P4₂/mnm IrO₂(110)", "family": "joints between two conductors", "design": {"substrate": "IrO2", "film": "Sr2Nb5O9", "fit": 1}, "method": "One abrupt interface between two stoichiometric slabs in vacuum, at 0 K, with the film strained to the substrate. Indices are on the axes of each space group's standard setting. Each crystal was relaxed beforehand in r²SCAN+rVV10 in VASP. The learned potential PET-MAD ranked its faces and endings, and with D3 chose the arrangement, and but for magnetic metals and some other magnets set the film's thinning and inner displacements and each slab's far face, which DFT holds as they are. r²SCAN+rVV10 in our DFT code (PAW, 480 eV, dipole correction) relaxed up to 6 Å on each side of the interface, and the same atoms of each slab alone, for up to three pairs of endings. The values are those of the pair with the highest work of separation less the cost of its two cuts, which is the potential's less what the bare slabs gain in DFT.", "check_against_measurements": {"summary": "The works were compared with published values for 30 pairs. The 6 pairs of solid elements, whose values rest on estimated surface energies, were 0.27 J/m² off (root mean square), but the 24 of a metal on a carbide, nitride or boride, mostly measured as liquid drops and then raised by 28% (the median by which the solid metals' calculated surface energies exceed their liquids' measured surface tensions), were 1.3 J/m² too high on average, and their differences hardly beat predicting none (1.15 against 1.26 J/m²). The work functions of 41 faces, nearly all of elements, were 0.31 eV off, and 0.11 eV too low on average. Works between other compounds, and the distance, are unchecked. About a fifth of the library was added after this comparison: most of its magnets, ordered alloys and semimetals, every crystal of over 24 atoms, and those with Pr, Nd or a noble gas.", "properties": {"work of separation": {"bar": "missed, with an error in a change of 1.18 J/m², against a bar of 0.45 and 1.44 for predicting no change", "least_change_taken_as_resolved": "1.45 J/m²"}, "contact potential": {"bar": "missed, with an error in a change of 0.41 eV, against a bar of 0.30 and 0.82 for predicting no change", "least_change_taken_as_resolved": "0.45 eV"}}}, "warnings": ["Nothing tests how far the two crystals would react in time, or whether this interface could be grown. Other faces, endings or oxygen contents can give very different values."], "substrate": {"formula": "IrO2", "space_group": "P4_2/mnm", "lattice_lengths_A": [4.47, 4.47, 3.159], "face": "(110)", "cells_in_the_ending": 1, "outer_planes_before_relaxing": "O, Ir₂O₂ at 1.2 Å, O at 2.4 Å", "on_the_relaxed_bare_face": "each element's outermost atom lies at a depth of 0.0 Å for O and 1.2 Å for Ir", "bare_work_function_eV": 6.03}, "film": {"formula": "Sr2Nb5O9", "space_group": "P4/mmm", "lattice_lengths_A": [4.14, 4.14, 12.001], "face": "(001)", "cells_in_the_ending": 1, "outer_planes_before_relaxing": "NbO₂, Nb₂O at 2.1 Å", "on_the_relaxed_bare_face": "each element's outermost atom lies at a depth of 0.0 Å for O, 0.1 Å for Nb and 6.1 Å for Sr", "note": "The lattice lengths are the unstrained crystal's, and the bare levels the strained film's.", "bare_work_function_eV": 2.54}, "fit": "5 cells of Sr₂Nb₅O₉(001) on 4 of IrO₂(110), with [2-10] along [1-12], in 79.9 Å² and 176 atoms; the film is strained by −3.4% and −3.5% in the plane and +2.1% along its normal", "values": {"work_of_separation_J_per_m2": 2.71, "shortest_distance_across_A": 1.9, "contact_potential_eV": -3.49}, "standard_errors": {"work_of_separation_J_per_m2": 0.06, "contact_potential_eV": 0.22, "shortest_distance_across_A": 0.23}, "definitions": {"work_of_separation_J_per_m2": "The energy to part the interface into two relaxed slabs, with the film still strained.", "shortest_distance_across_A": "The shortest distance between an atom of the substrate and one of the film.", "contact_potential_eV": "The film's work function less the substrate's, on the bare faces that join.", "standard_errors": "Rough allowances for tied endings, a field in a slab, charge in r²SCAN's bands or a semimetal's gap on the k-mesh. They aren't statistical, and leave out the method's own error."}, "search": ["the learned potential PET-MAD, with D3's dispersion, relaxed 32 placings of 2 pairs of endings, and has a work of separation of 2.54 J/m² for this one", "IrO₂ ends, before relaxing and in one cell of its face, in O, Ir₂O₂ at 1.2 Å, O at 2.4 Å", "Sr₂Nb₅O₉ ends, before relaxing and in one cell of its face, in NbO₂, Nb₂O at 2.1 Å"], "other_endings": ["in the same DFT with Sr₂Nb₅O₉ ending in SrO, NbO₂ at 2.0 Å, which ranks 0.14 J/m² behind: contact potential −3.93 eV and work of separation 2.58 J/m², with a bare work function of 2.10 eV for Sr₂Nb₅O₉ and Sr–O nearest across (its joined cell's furthest atom, of Sr, moved 0.80 Å)", "another pair of endings ties with the first, in this ranking or in the potential's alone, so its values could have come first"], "bonding": "shortest distance across 1.90 Å (Nb–O, the film's atom first); contacts within 1.17 times their covalent radii and 0.7 Å of both atoms' shortest: Nb–O 8.8 per nm² at 1.90–2.24 Å, Nb–Ir 2.5 per nm² at 2.53–2.55 Å", "structure": {"cell_A": [[6.318, 6.322, 0.0], [-6.318, 6.322, 0.0], [0.0, 0.0, 38.4]], "symbols": "O Ir Ir O O O O Ir Ir O O O O Ir Ir O O O O Ir Ir O O O O Ir Ir O O O O Ir Ir O O O O Ir Ir O O O O Ir Ir O O O O Ir Ir O O O O Ir Ir O O O O Ir Ir O O O O Ir Ir O O O O Ir Ir O O O O Ir Ir O O O O Ir Ir O O O O Ir Ir O O O Sr O Nb O O O Sr O O Nb Nb Nb O Nb O O Sr O Nb O O O Sr O O Nb Nb Nb O Nb O O Sr O Nb O O O Sr O O Nb Nb Nb O Nb O O Sr O Nb O O O Sr O O Nb Nb Nb O Nb O O Sr O Nb O O O Sr O O Nb Nb Nb O Nb O O", "substrate_atoms": 96, "positions_from_the_learned_potential_A": [[-3.16, 6.34, 7.18], [3.16, 3.18, 8.41], [-1.58, 6.34, 8.32], [-1.58, 8.3, 8.29], [-1.58, 10.7, 8.28], [-3.16, 6.33, 9.58], [-3.16, 9.46, 10.33], [-3.16, 6.32, 11.52], [-1.58, 9.48, 11.52], [4.74, 5.11, 11.51], [-1.58, 7.53, 11.52], [-3.16, 9.48, 12.74], [-3.16, 6.32, 13.49], [-3.16, 9.48, 14.71], [-1.57, 6.32, 14.72], [-1.58, 8.27, 14.7], [-1.59, 10.7, 14.73], [-3.14, 6.35, 15.89], [-3.17, 9.41, 16.68], [-3.14, 6.2, 18.1], [-1.62, 9.54, 17.89], [4.69, 5.11, 17.75], [-1.64, 7.57, 18.33], [3.17, 3.42, 19.17], [-0.0, 0.02, 7.18], [-0.0, 3.18, 8.41], [-4.74, 6.34, 8.32], [1.58, 1.98, 8.29], [1.58, 4.38, 8.28], [-0.0, 0.01, 9.58], [-0.0, 3.14, 10.33], [0.0, 12.64, 11.52], [1.58, 3.16, 11.52], [1.58, 5.11, 11.51], [-4.74, 7.53, 11.52], [-0.0, 3.16, 12.74], [0.0, 0.0, 13.49], [0.01, 3.15, 14.71], [-4.72, 6.32, 14.72], [1.59, 1.95, 14.69], [1.58, 4.37, 14.73], [0.01, 0.1, 15.93], [0.03, 3.03, 16.67], [-0.01, 12.55, 17.86], [1.6, 3.08, 17.96], [1.49, 5.05, 18.24], [-4.73, 7.4, 18.34], [0.01, 3.0, 19.13], [-0.0, 6.34, 7.18], [-0.0, 9.5, 8.41], [1.58, 6.34, 8.32], [1.58, 8.3, 8.29], [1.58, 10.7, 8.28], [-0.0, 6.33, 9.58], [-0.0, 9.46, 10.33], [0.0, 6.32, 11.52], [1.58, 9.48, 11.52], [-4.74, 5.11, 11.51], [1.58, 7.53, 11.52], [-0.0, 9.48, 12.74], [-0.0, 6.32, 13.49], [-0.0, 9.48, 14.71], [1.57, 6.32, 14.7], [1.57, 8.27, 14.68], [1.58, 10.69, 14.73], [-0.01, 6.32, 15.92], [-0.02, 9.41, 16.66], [-0.1, 6.3, 18.12], [1.58, 9.46, 17.86], [-4.71, 5.06, 17.88], [1.52, 7.51, 18.14], [-0.01, 9.74, 19.05], [3.16, 6.34, 7.18], [-3.16, 3.18, 8.41], [4.74, 6.34, 8.32], [-1.58, 1.98, 8.29], [-1.58, 4.38, 8.28], [3.16, 6.33, 9.58], [3.16, 9.46, 10.33], [3.16, 6.32, 11.52], [-1.58, 3.16, 11.52], [-1.58, 5.11, 11.51], [4.74, 7.53, 11.52], [3.16, 9.48, 12.74], [3.16, 6.32, 13.49], [3.16, 9.47, 14.7], [4.72, 6.33, 14.71], [-1.58, 1.95, 14.68], [-1.57, 4.36, 14.73], [3.13, 6.39, 15.88], [3.16, 9.38, 16.65], [3.11, 6.28, 18.06], [-1.56, 3.05, 17.85], [-1.57, 5.01, 17.89], [4.72, 7.44, 18.05], [3.18, 9.39, 19.06], [-0.17, 4.08, 30.99], [1.09, 1.53, 31.22], [1.09, 1.54, 29.22], [1.72, 3.44, 29.23], [-0.8, 2.18, 29.23], [1.09, 1.54, 27.23], [-0.17, 4.08, 27.04], [1.73, 3.44, 25.28], [-0.8, 2.17, 25.31], [1.1, 1.54, 25.08], [1.71, 3.42, 23.06], [-0.83, 2.18, 23.14], [-0.18, 4.08, 23.17], [1.0, 1.73, 20.35], [1.65, 3.45, 21.11], [-0.83, 2.05, 21.13], [-2.7, 9.14, 30.99], [-1.44, 6.58, 31.22], [-1.44, 6.6, 29.22], [-0.81, 8.5, 29.23], [-3.33, 7.24, 29.23], [-1.44, 6.6, 27.23], [-2.7, 9.13, 27.04], [-0.81, 8.5, 25.26], [-3.33, 7.22, 25.21], [-1.44, 6.6, 25.07], [-0.82, 8.47, 23.05], [-3.38, 7.25, 22.91], [-2.71, 9.12, 23.14], [-1.41, 6.56, 20.23], [-0.88, 8.37, 21.06], [-3.4, 7.32, 20.98], [4.88, 6.61, 30.99], [-0.18, 10.38, 31.22], [-0.17, 10.4, 29.22], [-5.86, 5.97, 29.23], [4.25, 4.71, 29.23], [-0.18, 10.39, 27.23], [4.88, 6.6, 27.04], [-5.85, 5.97, 25.21], [4.25, 4.71, 25.27], [-0.18, 10.4, 25.08], [-5.86, 5.98, 22.97], [4.3, 4.68, 23.09], [4.88, 6.59, 23.19], [-0.18, 10.34, 20.94], [-5.87, 6.04, 20.91], [4.23, 4.76, 21.04], [-3.96, 5.35, 30.99], [-2.7, 2.79, 31.22], [-2.7, 2.81, 29.22], [-2.07, 4.7, 29.23], [1.72, 9.76, 29.23], [-2.7, 2.8, 27.23], [-3.96, 5.34, 27.04], [-2.08, 4.71, 25.24], [1.72, 9.77, 25.27], [-2.7, 2.81, 25.1], [-2.05, 4.74, 23.03], [1.72, 9.76, 23.09], [-3.96, 5.34, 23.08], [-2.72, 2.8, 20.95], [-1.99, 4.75, 20.99], [1.71, 9.75, 21.07], [1.09, 7.88, 30.99], [2.35, 5.32, 31.22], [2.35, 5.34, 29.22], [2.98, 7.23, 29.23], [0.46, 5.97, 29.23], [2.35, 5.33, 27.23], [1.09, 7.87, 27.04], [2.98, 7.24, 25.29], [0.45, 5.97, 25.23], [2.34, 5.34, 25.09], [2.99, 7.25, 23.09], [0.51, 5.94, 22.94], [1.08, 7.85, 23.16], [2.52, 5.3, 20.22], [2.99, 7.16, 21.08], [0.6, 5.91, 21.0]], "relaxed_positions_A": [[-3.16, 6.34, 7.18], [3.16, 3.18, 8.41], [-1.58, 6.34, 8.32], [-1.58, 8.3, 8.29], [-1.58, 10.7, 8.28], [-3.16, 6.33, 9.58], [-3.16, 9.46, 10.33], [-3.16, 6.32, 11.52], [-1.58, 9.48, 11.52], [4.74, 5.11, 11.51], [-1.58, 7.53, 11.52], [-3.16, 9.48, 12.74], [-3.16, 6.32, 13.49], [-3.18, 9.48, 14.7], [-1.57, 6.32, 14.71], [-1.59, 8.27, 14.68], [-1.6, 10.69, 14.7], [-3.13, 6.46, 15.95], [-3.2, 9.47, 16.66], [-3.22, 6.19, 17.99], [-1.66, 9.52, 17.88], [4.66, 5.12, 17.74], [-1.71, 7.53, 18.31], [3.11, 3.46, 19.14], [-0.0, 0.02, 7.18], [-0.0, 3.18, 8.41], [-4.74, 6.34, 8.32], [1.58, 1.98, 8.29], [1.58, 4.38, 8.28], [-0.0, 0.01, 9.58], [-0.0, 3.14, 10.33], [0.0, 12.64, 11.52], [1.58, 3.16, 11.52], [1.58, 5.11, 11.51], [-4.74, 7.53, 11.52], [0.0, 3.16, 12.74], [0.0, 0.0, 13.49], [-0.01, 3.15, 14.7], [-4.74, 6.33, 14.72], [1.57, 1.95, 14.69], [1.57, 4.37, 14.71], [0.0, 0.06, 15.92], [-0.01, 3.02, 16.64], [-0.07, 12.54, 18.11], [1.56, 3.12, 17.91], [1.47, 5.07, 18.22], [-4.75, 7.43, 18.36], [-0.02, 3.01, 19.09], [-0.0, 6.34, 7.18], [-0.0, 9.5, 8.41], [1.58, 6.34, 8.32], [1.58, 8.3, 8.29], [1.58, 10.7, 8.28], [-0.0, 6.33, 9.58], [-0.0, 9.46, 10.33], [0.0, 6.32, 11.52], [1.58, 9.48, 11.52], [-4.74, 5.11, 11.51], [1.58, 7.53, 11.52], [0.0, 9.48, 12.74], [0.0, 6.32, 13.49], [-0.02, 9.48, 14.69], [1.58, 6.32, 14.69], [1.56, 8.27, 14.67], [1.57, 10.7, 14.73], [0.01, 6.26, 15.9], [-0.07, 9.38, 16.62], [-0.12, 6.3, 18.06], [1.54, 9.4, 17.77], [-4.77, 5.02, 17.95], [1.48, 7.48, 17.99], [0.02, 9.51, 18.99], [3.16, 6.34, 7.18], [-3.16, 3.18, 8.41], [4.74, 6.34, 8.32], [-1.58, 1.98, 8.29], [-1.58, 4.38, 8.28], [3.16, 6.33, 9.58], [3.16, 9.46, 10.33], [3.16, 6.32, 11.52], [-1.58, 3.16, 11.52], [-1.58, 5.11, 11.51], [4.74, 7.53, 11.52], [3.16, 9.48, 12.74], [3.16, 6.32, 13.49], [3.15, 9.47, 14.68], [4.74, 6.32, 14.7], [-1.59, 1.94, 14.66], [-1.59, 4.36, 14.72], [3.14, 6.39, 15.87], [3.15, 9.39, 16.61], [3.08, 6.29, 18.0], [-1.59, 3.05, 17.83], [-1.62, 5.0, 17.85], [4.68, 7.45, 18.07], [3.09, 9.4, 18.99], [-0.26, 4.15, 30.96], [1.0, 1.6, 31.2], [1.01, 1.61, 29.19], [1.64, 3.51, 29.2], [-0.89, 2.25, 29.2], [1.0, 1.61, 27.21], [-0.26, 4.14, 27.01], [1.64, 3.51, 25.24], [-0.88, 2.24, 25.3], [1.03, 1.61, 25.06], [1.63, 3.5, 23.0], [-0.9, 2.24, 23.12], [-0.26, 4.13, 23.06], [0.88, 1.68, 20.3], [1.54, 3.48, 21.04], [-0.97, 2.12, 21.12], [-2.78, 9.21, 30.96], [-1.52, 6.65, 31.2], [-1.52, 6.67, 29.19], [-0.89, 8.57, 29.2], [-3.42, 7.3, 29.2], [-1.52, 6.66, 27.21], [-2.78, 9.2, 27.01], [-0.89, 8.55, 25.21], [-3.41, 7.31, 25.18], [-1.53, 6.68, 25.01], [-0.92, 8.52, 22.93], [-3.43, 7.32, 22.84], [-2.79, 9.21, 22.98], [-1.39, 6.65, 20.24], [-0.96, 8.49, 21.0], [-3.47, 7.34, 20.89], [4.8, 6.68, 30.96], [-0.26, 10.45, 31.2], [-0.26, 10.46, 29.19], [-5.94, 6.04, 29.2], [4.17, 4.78, 29.2], [-0.26, 10.46, 27.21], [4.8, 6.67, 27.01], [-5.93, 6.03, 25.29], [4.16, 4.77, 25.24], [-0.27, 10.45, 25.05], [-5.94, 6.05, 23.12], [4.18, 4.76, 23.06], [4.79, 6.66, 23.09], [-0.25, 10.78, 20.38], [-5.84, 6.16, 21.11], [4.24, 4.87, 21.0], [-4.05, 5.42, 30.96], [-2.79, 2.86, 31.2], [-2.78, 2.88, 29.19], [-2.15, 4.77, 29.2], [1.64, 9.83, 29.2], [-2.79, 2.87, 27.21], [-4.05, 5.41, 27.01], [-2.16, 4.78, 25.21], [1.63, 9.82, 25.24], [-2.79, 2.88, 25.05], [-2.15, 4.79, 22.99], [1.64, 9.83, 23.02], [-4.04, 5.42, 23.06], [-2.83, 2.87, 20.84], [-2.08, 4.82, 20.96], [1.54, 9.96, 21.02], [1.01, 7.95, 30.96], [2.27, 5.39, 31.2], [2.27, 5.41, 29.19], [2.9, 7.3, 29.2], [0.38, 6.04, 29.2], [2.27, 5.4, 27.21], [1.01, 7.94, 27.01], [2.9, 7.3, 25.23], [0.36, 6.04, 25.21], [2.25, 5.41, 25.04], [2.89, 7.29, 23.0], [0.39, 6.03, 22.94], [1.0, 7.93, 23.01], [2.4, 5.29, 20.23], [2.89, 7.24, 20.98], [0.49, 5.97, 20.96]], "largest_force_eV_per_A": 0.129}, "run_times": ["structure search with the learned potential PET-MAD and D3 (176 atoms): 426 s on 16 vCPUs (AMD EPYC).", "r²SCAN+rVV10 relaxation of a slab in our DFT code, 5 runs (80 to 176 atoms): 459 to 4,193 s each on 16 vCPUs (Intel Xeon).", "r²SCAN+rVV10 single point of a slab in our DFT code, 3 runs (80 to 176 atoms): 303 to 3,029 s each on 16 vCPUs (Intel Xeon).", "r²SCAN+rVV10 relaxation of a slab in our DFT code, 2 runs (96 to 176 atoms): 51 to 931 s each on 16 vCPUs (AMD EPYC, Intel Xeon).", "r²SCAN+rVV10 single point of a slab in our DFT code, 2 runs (96 to 176 atoms): 50 to 369 s each on 16 vCPUs (AMD EPYC, Intel Xeon)."]}